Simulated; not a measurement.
{"formula": "OsSi", "space_group": "P2_13", "property": "an insulator's quasiparticle gap, as photoemission measures it", "method": {"name": "G₀W₀, starting from the crystal as relaxed in r²SCAN", "program": "dft", "settings": {"start": "HSE06"}, "as_run": ["G₀W₀ from HSE06, by the DFT code, on the structure that r²SCAN relaxed in the DFT code, with the screening's full dependence on frequency and without spin–orbit coupling or phonons."], "by_quantity": ["band gap, least direct gap: G₀W₀ from HSE06"], "in_general": "One step of many-body perturbation theory corrects a starting functional's band edges for screened exchange and correlation. Excitons, phonons and spin–orbit coupling, which usually lower absorption edges, are left out. Started from r²SCAN it averaged 0.1 eV above 24 simple solids' measured gaps, and started from HSE06 0.3, scattering by 0.2. From r²SCAN, shallow filled d levels left gaps too narrow, by 1.4 eV in CuCl and 0.5 in ZnO, probably partly because our basis is incomplete. The DFT code calculates the quasiparticle levels. Our own scripts extrapolate them in plane waves and k-points, interpolate the corrections onto the crystal's denser bands, and for heavy atoms may estimate spin–orbit coupling from its effect in r²SCAN."}, "notes": ["G₀W₀ from HSE06, by the DFT code, on the structure that r²SCAN relaxed in the DFT code, with the screening's full dependence on frequency and without spin–orbit coupling or phonons."], "caution": "Some of these results are doubtful; see the notes after them.", "values": {"band_gap_by_G₀W₀_from_HSE06_in_eV": 0.91, "least_direct_gap_by_G₀W₀_from_HSE06_in_eV": 0.98, "excess_of_the_least_direct_gap_over_the_band_gap_by_G₀W₀_from_HSE06_in_eV": 0.06}, "structure": {"cell": {"a": 4.758}, "sites": [["Os", "4a", 0.1264, 0.1264, 0.1264], ["Si", "4a", 0.4145, 0.4145, 0.4145]], "relaxed_in": "r²SCAN", "starting_structure": "a measured one from the Crystallography Open Database"}, "notes_on_the_results": {"notes": ["Band gap by G₀W₀: 0.91 eV, indirect, from a point near k = (0.29, 0, 0) to a point near k = (0.4, 0.04, 0). At their nearest, the two edges' k-points lie 0.15 Å⁻¹ apart. The least direct gap is 0.98 eV, at a point near k = (0.33, 0, 0). Here k is in the reciprocal axes of the conventional cell.", "In HSE06, G₀W₀'s two edge states lie 1.15 eV apart. With bare exact exchange in place of HSE06's exchange and correlation they would lie 5.9 eV apart, so screening takes back 5.0 eV. The quasiparticles' weights Z are 0.80 at the top and 0.78 at the bottom.", "Convergence: 128 k-points, with the screening and the empty bands cut off at 100 eV, give an unconverged 1.10 eV. Extrapolating the mesh, from 64 and 128 points, changes that by 0.00 eV. Extrapolating the basis, by runs with harder PAW files and cutoffs of up to 400 eV on a coarser mesh, from r²SCAN, and by a remainder that is fitted to higher cutoffs in small cells, changes it by −0.19 eV. An edge lies between the mesh's points, where the correction is interpolated. The numerical error is about ±0.07 eV, mostly from the basis.", "Spin–orbit coupling narrows r²SCAN's gap by 0.32 eV."], "on_the_method": {"caveats": ["An edge lies between the mesh's points, where the correction is interpolated. The numerical error is about ±0.07 eV, mostly from the basis."], "uncertainty_of_the_calculation": {"band gap": "0.07 eV"}}}, "run_times": {"this_calculation": ["G₀W₀@HSE06 quasiparticle energies with their ground state (8 atoms, 4×4×4 k-mesh, 285 bands, 100 eV screening cutoff): 3.3 min on 4 vCPUs (AMD EPYC).", "G₀W₀@HSE06 quasiparticle energies with their ground state (8 atoms, 128 k-points, 285 bands, 100 eV screening cutoff): 7.5 min on 16 vCPUs (Intel Xeon).", "G₀W₀@r²SCAN quasiparticle energies with their ground state, 4 runs (8 atoms, 4 k-points): from 14 s (285 bands, 100 eV screening cutoff) to 5.4 min (1,996 bands, 400 eV screening cutoff) on 4 vCPUs, summing to 7.2 min.", "r²SCAN+SOC single point with band energies (8 atoms, 128 k-points, with a search for the band edges over many further k-points): 32 s on 16 vCPUs (AMD EPYC).", "r²SCAN single point with band energies (8 atoms, 250 k-points, bands at 3 k-points): 7 s on 4 vCPUs (Intel Xeon).", "Together these used 2.9 vCPU-hours."]}}